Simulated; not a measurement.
{"formula": "K2CdAu4S4", "space_group": "Ibam", "property": "band gap under pressure", "method": {"name": "r²SCAN, from cells of slightly less and more volume with the shape and atoms relaxed, at 0 K", "program": "dft", "known_error": "In our tests of r²SCAN on nine mostly stiff crystals without moments, the gap's dE/d ln V was on average 1.0 eV from the measured one and its dE/dP 7 meV per GPa, though a soft crystal's error per GPa can be many times that."}, "notes": ["The slopes leave out spin–orbit coupling, which can change them.", "The remaining notes are on the crystal's structure and ground state.", "The gap in r²SCAN is typically 20 to 30% too narrow, by our tests.", "With spin–orbit coupling a gap in r²SCAN is usually too narrow, so it needn't be nearer the real one than the gap without."], "caution": "The crystal's structure or ground state is in some doubt; see the notes after the results.", "structure": {"cell": {"a": 7.027, "b": 10.628, "c": 14.737}, "sites": [["K", "8j", 0.1632, 0.152, 0], ["Cd", "4a", 0, 0, 0.25], ["Au", "8e", 0.25, 0.25, 0.25], ["Au", "8i", 0, 0.5, 0.1363], ["S", "16k", 0.2177, 0.1117, 0.3703]], "relaxed_in": "r²SCAN", "starting_structure": "a measured one from the Crystallography Open Database"}, "values": {"gap_slope_with_pressure_meV_per_GPa": -102, "gap_slope_with_log_volume_eV": 3.21, "least_direct_gap_slope_with_log_volume_eV": 1.79, "hydrostatic_bulk_modulus_GPa": 31.3}, "ground_state": {"method": "r²SCAN", "program": "dft", "energy_above_hull_meV_per_atom": 0, "band_gap_eV": 2.26, "band_gap_with_spin_orbit_eV": 2.15, "magnetic_order": "none"}, "notes_on_the_results": {"notes": ["With 2% less and more volume (steps of 0.02 in ln V), and the shape and atoms relaxed, the pressure changes by +0.66 and −0.60 GPa, which is a bulk modulus of 31.3 GPa. Each 1% of volume changes a by 0.18%, b by 0.51% and c by 0.31%.", "The r²SCAN gap changes by −65 meV when squeezed and by +63 meV when stretched, so dE/d ln V is 3.21 eV and dE/dP is −102.3 meV per GPa.", "The least direct gap changes by −36 meV when squeezed and by +35 meV when stretched, so its dE/d ln V is 1.79 eV and its dE/dP is −57.2 meV per GPa.", "The remaining notes are on the crystal's structure and ground state.", "The ground state's band edges weren't searched for again with spin–orbit coupling, so its gap with that may be too wide."]}, "run_times": {"this_property": ["r²SCAN relaxation in a fixed cell, 6 runs (22 atoms, 72 k-points): from 13 s (2 steps) to 27 s (3 steps) on 16 vCPUs (AMD EPYC), summing to 1.9 min.", "r²SCAN single point with band energies, 3 runs (22 atoms, 24 k-points, bands at 23 k-points): 9 to 10 s each on 16 vCPUs (AMD EPYC), summing to 28 s.", "Together these used 39 vCPU-minutes."]}}